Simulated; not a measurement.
{"formula": "V2WCr", "space_group": "P4/mmm", "property": "Bader charges", "method": {"name": "r²SCAN, with Bader's analysis of the density", "program": "our DFT code", "known_error": "In our tests on over 100 crystals, our DFT code's and VASP's mean charges of an element differed by 0.01 e in the median, and by about 0.3 e at most, in perchlorates, where our DFT code's match a calculation with all the electrons."}, "notes": ["A Bader charge is not an oxidation state: in a salt it's usually smaller, and in an alloy it also counts how the atoms share the space.", "Our own script averages the atoms' charges, and gives any maximum of the density on a bond between two like atoms of a non-metal or metalloid to those atoms.", "Electrons between the atoms, as in an electride, count as an atom's unless the density has a maximum there.", "The values leave out spin–orbit coupling.", "The remaining notes are on the crystal's structure and ground state.", "r²SCAN puts the magnetic metals Cr, Fe and Co too low in energy beside many of their compounds, so one that has been made can seem unstable, most of all where that element is among its competing phases.", "r²SCAN can give a metal moments that are too large, or that the real one lacks, and can choose the wrong order."], "structure": {"cell": {"a": 3.006, "c": 6.038}, "sites": [["V", "2g", 0, 0, 0.2584], ["W", "1c", 0.5, 0.5, 0], ["Cr", "1d", 0.5, 0.5, 0.5]], "relaxed_in": "r²SCAN", "starting_structure": "a calculated one from the Alexandria database"}, "values": {"mean_charges_e": {"V": 0.6, "W": -0.88, "Cr": -0.31}, "mean_basin_volumes_Å3": {"V": 10.9, "W": 18.9, "Cr": 13.9}}, "ground_state": {"method": "r²SCAN", "program": "our DFT code", "energy_above_hull_meV_per_atom": 43, "magnetic_order": "antiferromagnetic"}, "run_times": {"this_property": ["Our DFT code, r²SCAN single point with Bader charges (8 atoms, 1,936 k-points, spin-polarised): 63 s on 16 vCPUs (Intel Xeon)."]}}